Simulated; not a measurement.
{"molecule": "SiMe3(NHtBu)", "what": "The cross section and rate for the ionisation of (tert-butylamino)trimethylsilane by electrons, with its polarisability, in the gas", "formula": "C7H19NSi", "ligands": {"Me": "methyl", "NHtBu": "tert-butylamido"}, "about": "Each species is calculated as one molecule in vacuum, in its lowest form found. Molecules are chosen to fill series, and some have never been made.", "series": ["The ions of MMe3(NHtBu), in the gas", "The ions of Si(NHtBu)X3, in the gas", "The ions of SiMe3X, in the gas", "The ions of SiMeₙ(NHtBu), in the gas"], "method": {"structure": "The lowest form found of the neutral, a singlet, from starts that the learned potential OrbMol-v2 proposed. It was relaxed in ωB97X-D3(BJ), in PySCF.", "cross_section": "The binary-encounter-Bethe (BEB) model of Kim and Rudd (Phys. Rev. A 50, 3954), a formula with no fitted constant, on the binding and kinetic energies of Hartree–Fock orbitals from PySCF 2.15.1. Those are in def2-TZVP. The level with the largest share (99%) of the orbital that ωB97X-D3(BJ)'s ion lacks is moved to ωB97M-V's vertical ionisation energy, as is any that lies above that, and the others keep Hartree–Fock's energies, which are often too deep. The rates depend strongly on those levels, so they're rougher than the peak. It's the total over all the ions that a collision gives, but leaves out excitation followed by autoionisation. Orbitals of like energies are listed together. Atoms beyond Ne have that basis uncontracted, and SBKJC core potentials, after Huo and Kim (Chem. Phys. Lett. 319, 576). Ionisation from those cores is left out.", "on_G₀W₀'s_levels": "The same sum, on ωB97X-D3(BJ)'s orbitals in that basis, with their binding energies from PySCF's G₀W₀ (density-fitted, by analytic continuation), and with no level moved. Each estimates a band of the photoelectron spectrum, without spin–orbit coupling, though beyond about 20 eV a real band often breaks up into satellites. Levels that DFT puts deeper than 40 eV only keep DFT's energies, and are marked so. A level's make-up is Löwdin's, in the free atoms' orbitals.", "dipole_and_polarisability": "ωB97M-V without its VV10 term, in PySCF, with all electrons in x2c-TZVPPall and diffuse functions. The polarisability is the electronic part alone, from the dipole in small static fields."}, "checks_against_measurements": ["On 13 measured peak cross sections of main-group molecules (etchants, CO2 and halides of Si, Ga, Ge and Sn), BEB on Hartree–Fock's levels is off by a mean of 1.54 Å² (20.6%), and it misses the limits that were set beforehand (20% in values, 50% in their differences, and 85% of those with the right sign). Its mean signed error is -9.8%, and its largest is 3.71 Å². Its differences between related molecules are 38% off, and 10 of the 11 that are clearly not zero have the right sign. On those 13, BEB on G₀W₀'s levels is off by 22.7%, and misses the limits too. On 7 more (alcohols, oxides of nitrogen and C2H2), which are too few to judge, the two are off by 12.5% and 20.6%, or 16.1% and 19.5% with a rough value for SiMe4.", "The rates, and the cross sections away from the peak, aren't checked.", "On 240 measured photoelectron bands up to 20 eV, of 50 small closed-shell molecules with no metal (matched in order), G₀W₀ is off by a mean of 0.24 eV (1.6%) and at most 1.0 eV, which passes the limit of 3% that was set beforehand. On 58 measured first bands of closed shells, many with heavy atoms, G₀W₀ is off by a mean of 0.15 eV (1.3%) and at most 0.5 eV, which passes the limit of 3% that was set beforehand. Radicals' aren't checked.", "On 16 measured polarisabilities (of hydrides, halides, three metallocenes and OsO4), ωB97M-V is off by a mean of 0.31 Å³ (3.6%), which passes the limit of 6% that was set beforehand, as do its trends. It had no case like this one, so this counts as unchecked."], "vertical_ionisation_energy_eV": {"ωB97M-V": 8.31, "PBE0-D3(BJ)": 8.05, "r²SCAN-D4": 7.92, "B2GP-PLYP-D3(BJ)": 8.3, "CCSD(T)": 8.4}, "Hartree–Fock_orbitals_[binding_eV,kinetic_eV,electrons]": [[9.7, 42.4, 2, "moved to the ionisation energy"], [11.6, 29.8, 4], [12.3, 36.6, 2], [13.1, 33.8, 4], [14.0, 29.0, 4], [14.3, 27.0, 6], [14.8, 26.8, 4], [15.1, 24.2, 4], [15.4, 24.5, 2], [16.0, 24.7, 2], [16.5, 26.4, 2], [17.3, 28.1, 2], [18.1, 28.1, 2], [20.5, 36.7, 2], [25.0, 33.6, 6], [25.3, 34.4, 2], [26.0, 30.0, 2], [27.9, 39.2, 2], [32.1, 42.9, 2], [305.0, 435.9, 14], [422.2, 601.8, 2]], "BEB_cross_section_Å²": {"10 eV": 0.293, "12 eV": 0.705, "15 eV": 2.45, "20 eV": 8.02, "30 eV": 16.2, "50 eV": 23.1, "70 eV": 24.6, "100 eV": 23.9, "200 eV": 18.9, "500 eV": 11.0, "1000 eV": 6.63}, "its_peak": {"eV": 74, "Å²": 24.6}, "BEB_rate_coefficient_for_Maxwellian_electrons_m³_per_s": {"kT = 2 eV": {"value": 5.1e-16, "with_the_methods'_highest_and_lowest_ionisation_energies": [5e-16, 6.1e-16]}, "kT = 3 eV": {"value": 4.1e-15, "with_the_methods'_highest_and_lowest_ionisation_energies": [4.1e-15, 4.5e-15]}, "kT = 5 eV": {"value": 2.9e-14, "with_the_methods'_highest_and_lowest_ionisation_energies": [2.8e-14, 3e-14]}, "kT = 10 eV": {"value": 1.6e-13, "with_the_methods'_highest_and_lowest_ionisation_energies": [1.6e-13, 1.6e-13]}}, "on_G₀W₀'s_levels": {"G₀W₀_levels_[binding_eV,kinetic_eV,electrons,make-up]": [[8.6, 43.8, 2, "69% N 2p, 22% C 2p"], [10.8, 30.2, 4, "66% C 2p"], [11.4, 37.5, 2, "61% C 2p"], [12.2, 34.4, 4, "57% C 2p, 26% H 1s"], [13.2, 30.2, 4, "54% C 2p, 39% H 1s"], [13.5, 27.6, 6, "58% C 2p, 38% H 1s"], [13.9, 27.4, 4, "58% C 2p, 33% H 1s"], [14.3, 24.6, 6, "58% C 2p, 33% H 1s"], [14.9, 25.1, 2, "63% C 2p, 24% H 1s"], [15.3, 26.8, 2, "65% C 2p, 25% H 1s"], [16.0, 28.6, 2, "58% C 2p, 21% H 1s"], [16.5, 28.2, 2, "36% N 2p, 29% C 2p"], [18.4, 37.6, 2, "25% C 2p, 25% H 1s"], [21.9, 34.1, 4, "51% C 2s, 37% H 1s"], [22.3, 35.2, 4, "47% C 2s, 33% H 1s"], [22.8, 30.7, 2, "47% C 2s, 33% H 1s"], [24.2, 39.7, 2, "36% C 2s, 21% H 1s"], [27.3, 43.1, 2, "35% N 2s, 33% C 2s"], [279.1, 435.5, 14, "99% C 1s", "DFT's"], [391.1, 601.3, 2, "100% N 1s", "DFT's"]], "BEB_cross_section_Å²": {"10 eV": 0.217, "12 eV": 0.85, "15 eV": 3.49, "20 eV": 9.97, "30 eV": 19.1, "50 eV": 26.3, "70 eV": 27.6, "100 eV": 26.6, "200 eV": 20.7, "500 eV": 12.0, "1000 eV": 7.21}, "its_peak": {"eV": 71, "Å²": 27.6}, "BEB_rate_coefficient_for_Maxwellian_electrons_m³_per_s": {"kT = 2 eV": 6.1e-16, "kT = 3 eV": 5.1e-15, "kT = 5 eV": 3.5e-14, "kT = 10 eV": 1.9e-13}, "agreement": "Its first level, at 8.61 eV, is 4% above ωB97M-V's vertical ionisation energy. Its peak is 12% above that on Hartree–Fock's levels, and its rate at kT = 3 eV is 24% above theirs."}, "in_ωB97M-V": {"dipole_moment_D": 0.58, "mean_polarisability_Å³": 18.1}, "atoms_in_ωB97X-D3(BJ)_Å": "Si 0.000 0.000 0.000; C 1.254 -1.306 0.500; H 2.172 -0.844 0.898; H 1.534 -1.917 -0.373; H 0.862 -1.991 1.268; C -1.476 -0.884 -0.743; H -1.168 -1.423 -1.655; H -2.263 -0.166 -1.022; H -1.916 -1.622 -0.056; C 0.765 1.104 -1.305; H 1.664 1.616 -0.924; H 1.067 0.513 -2.184; H 0.053 1.872 -1.646; C 0.361 0.575 3.563; C -0.863 0.791 2.655; C -1.741 -0.463 2.668; C -1.678 1.985 3.170; N -0.445 1.078 1.279; H 0.956 -0.282 3.214; H 0.061 0.387 4.607; H 1.010 1.466 3.550; H -2.087 -0.678 3.691; H -1.185 -1.346 2.314; H -2.622 -0.327 2.022; H -2.011 1.823 4.208; H -2.563 2.146 2.536; H -1.071 2.906 3.151; H -0.035 1.999 1.201", "run_times": ["ωB97X-D3(BJ) relaxations of a neutral species, with its vibrations, and its single points in four functionals and with spin–orbit coupling, and its ions at that structure, its Hartree–Fock orbitals and its dipole in small fields, in PySCF (28 atoms): 1,715 s on 8 vCPUs (AMD EPYC).", "ωB97X-D3(BJ) single points of a neutral and its cation, with the neutral's Hartree–Fock orbitals and G0W0 levels, in PySCF (28 atoms): 262 s on 8 vCPUs (AMD EPYC)."]}